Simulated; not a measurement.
{"formula": "CaMg14Bi", "space_group": "Amm2", "property": "relaxed structure and formation energy", "method": {"name": "r²SCAN", "program": "dft", "known_error": "On alloys and other crystals with few anions or none in our tests, it missed measured formation enthalpies by 0.05 eV per atom and volumes by 1.5% on average. Its competing phases and elements may have used any of our builds. Put on one zero, their energies agreed within 0.13 meV per atom in nine of ten, but about one magnetic run in fifty ended in another state."}, "notes": ["A learned potential took the relaxation's first steps, and DFT finished it. No distortion of lower symmetry was looked for, except any that an order of spins or orbitals brings, so the crystal may be unstable against one.", "The values with spin–orbit coupling rest on a further run, with no atom moved. All the others leave it out.", "The hull is built from a list of measured and predicted phases of these elements, in the same method. Most of those were relaxed by a learned potential and then loosely by DFT, which in a few left the potential's cell as it was.", "Without spin–orbit coupling, which lowers free atoms of Tl, Pb, Bi and Po, the cohesive energy is too high.", "The states at the Fermi level are averaged over about 0.1 eV.", "A label such as Mg1 counts that element's sites, in the structure's order.", "The formation energy is relative to fcc Ca, hcp Mg and rhombohedral Bi.", "The relaxed crystal is itself among the listed phases, one from the Materials Project."], "caution": "Some of these results are doubtful; see the notes after them.", "structure": {"cell": {"a": 10.539, "b": 6.358, "c": 11.412}, "sites": [["Ca", "2a", 0, 0, 0], ["Mg", "2b", 0.5, 0, 0.0014], ["Mg", "2b", 0.5, 0, 0.5038], ["Mg", "4c", 0.2479, 0, 0.6672], ["Mg", "4c", 0.2579, 0, 0.1666], ["Mg", "4d", 0, 0.2455, 0.2497], ["Mg", "4e", 0.5, 0.2477, 0.7501], ["Mg", "8f", 0.2622, 0.2493, 0.9122], ["Bi", "2a", 0, 0, 0.4938]], "relaxed_in": "r²SCAN", "before_relaxation": {"source": "a calculated one from the Alexandria database", "space_group": "Amm2", "cell": {"a": 10.57, "b": 6.38, "c": 11.541}, "sites": [["Ca", "2a", 0, 0, 0], ["Mg", "2b", 0.5, 0, 0.002], ["Mg", "2b", 0.5, 0, 0.5034], ["Mg", "4c", 0.2482, 0, 0.6672], ["Mg", "4c", 0.2555, 0, 0.1662], ["Mg", "4d", 0, 0.2467, 0.2495], ["Mg", "4e", 0.5, 0.2481, 0.7499], ["Mg", "8f", 0.2605, 0.2477, 0.9112], ["Bi", "2a", 0, 0, 0.4939]]}}, "values": {"formation_energy_eV_per_atom": -0.042, "energy_above_hull_meV_per_atom": 99, "cohesive_energy_eV_per_atom": 1.81, "band_gap_eV": 0.0, "states_at_fermi_level_per_eV_per_atom": 0.38, "unenhanced_sommerfeld_coefficient_mJ_per_K2_per_mol_of_atoms": 0.9, "density_g_per_cm3": 2.56, "volume_Å3_per_atom": 23.9, "magnetic_order": "none", "formation_energy_with_spin_orbit_eV_per_atom": -0.037, "band_gap_with_spin_orbit_eV": 0.0, "states_at_fermi_level_with_spin_orbit_per_eV_per_atom": 0.38, "dimensions_of_bonding": 3, "is_polar": true, "nearest_neighbours_Å": {"Mg–Mg": 3.11, "Ca–Bi": 3.18}, "neighbours": {"Ca": "2 Bi at 3.18 Å and 10 Mg at 3.25 to 3.34 Å", "Mg1, Mg2 and Mg6": "12 Mg at 3.11 to 3.31 Å [anticuboctahedron]", "Mg3": "11 Mg at 3.18 to 3.32 Å and 1 Bi at 3.28 Å [anticuboctahedron]", "Mg4": "11 Mg at 3.16 to 3.31 Å and 1 Ca at 3.32 Å [anticuboctahedron]", "Mg5": "8 Mg at 3.12 to 3.33 Å, 2 Bi at 3.19 and 3.34 Å and 2 Ca at 3.25 and 3.28 Å [anticuboctahedron]", "Mg7": "10 Mg at 3.11 to 3.33 Å, 1 Bi at 3.32 Å and 1 Ca at 3.34 Å [anticuboctahedron]", "Bi": "2 Ca at 3.18 Å and 10 Mg at 3.19 to 3.34 Å [anticuboctahedron]"}, "lowest_mixture_of_other_formulas": [{"formula": "Mg", "share_of_atoms": 0.844}, {"formula": "Ca2MgBi2", "space_group": "Cmc2_1", "share_of_atoms": 0.156, "formation_energy_eV_per_atom": -0.9, "structure_is_from": "OQMD"}], "energy_above_that_mixture_meV_per_atom": 99}, "notes_on_the_results": {"notes": ["Learned potentials relaxed some other structures of this formula and put them higher, and DFT didn't calculate them, so one may still be lower. The nearest is in space group P-6m2, and is estimated to lie about 30 meV per atom higher.", "No moments survive from a start with parallel spins."]}, "run_times": {"relaxation_and_ground_state": ["The learned potential PET-MAD, first guess at the structure, which DFT may not use (16 atoms): 9 s on 4 vCPUs (AMD EPYC).", "r²SCAN single point, 2 runs (16 atoms): 34 s (108 k-points, light settings) and 53 s (24 k-points, spin-polarised) on 4 vCPUs (Intel Xeon).", "r²SCAN single point, 2 runs (16 atoms): 14 s (108 k-points, spin-polarised, light settings) and 90 s (648 k-points) on 16 vCPUs.", "r²SCAN relaxation, 2 runs (16 atoms): 18 s (108 k-points, 5 steps) and 41 s (648 k-points, 4 steps) on 16 vCPUs (AMD EPYC).", "r²SCAN single point with band energies (16 atoms, 120 k-points, bands at 134 k-points): 35 s on 16 vCPUs (Intel Xeon).", "r²SCAN single point with density of states (16 atoms, 75 k-points, 600-point k-mesh for the density of states): 29 s on 16 vCPUs (Intel Xeon).", "r²SCAN+SOC single point with density of states (16 atoms, 75 k-points, 600-point k-mesh for the density of states): 62 s on 16 vCPUs (AMD EPYC).", "Together these used 83 vCPU-minutes."]}}